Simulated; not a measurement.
{"material": "amorphous SiO₂/largely crystalline HfO₂ with an oxide layer of 75% Nd and 25% Sr", "family": "dipole layers between amorphous silica and largely crystalline hafnia", "design": {"dopant": "Nd", "codopant": "Sr", "share": 25}, "added_cations_1e14_per_cm2": {"Nd": 5.44, "Sr": 1.81}, "method": "Learned potentials made this structure. NEP89 quenched the two films, and PET-MAD relaxed them, and then, with every mass set to 25 u, melted the middle of the stack at 5000 K, held it at 3200 K for 4.5 ps, cooled it to 1400 K in 9 ps and then to 100 K, and relaxed it. r²SCAN in our DFT code at 500 eV (PAW, Γ point, dipole correction) then relaxed it for up to 12 steps, towards 0.12 eV/Å. Atoms tagged 0 stayed where the potentials put them, and those tagged 2 moved as one body. The undoped stacks' and crystalline oxides' values were calculated beforehand in our DFT code, with the same PAW files. A threshold shift is the vacuum step of a blank, which is the same stack with a layer of HfO₂, less this stack's. The learned potential is poor for open 4f shells, so it melted La in place of Nd, and only the DFT relaxation tells the two apart. There Nd is trivalent, with its 4f electrons held in the core, so their levels are left out of the gap.", "check_against_measurements": "This method missed its check: for six elements, differences between mean shifts were 0.32 V off, where 0.25 was allowed and predicting no change gives 0.44. That supports a large change's direction, and not its size. The other quantities are unchecked. No measured shift was compared for Nd. Measured with Sr alone, in other stacks: the most negative of five caps of unknown dose (Kirsch et al., Applied Physics Letters, 2008), whose shifts were 0.25 to 0.6 V in size (Sivasubramani et al., VLSI Symposium 2007).", "limits": "There is no silicon channel, gate metal or fixed charge, and the layer was put at the interface by hand. The potentials have no explicit long-range electrostatics. PET-MAD's energies favour large dipoles more than r²SCAN's do, so it probably exaggerates differences between layers. The slab's free faces can set its gap. The melt's height is fixed by an assumed volume for each oxide, which the added thickness mostly repeats.", "note": "This is one small glass. Its step scatters from glass to glass by 0.6 to 1.2 V, depending on the layer, so only the mean of many is a prediction. A state's shares are as our DFT code divides it among the atoms, and another division would give other shares.", "caution": "Some of these results are doubtful; see the notes after them.", "zero_of_the_shifts": "The blank only adds HfO₂ to HfO₂, which should shift nothing, yet its vacuum step lies 0.26 ± 0.05 V from that of the stack with no layer, for an unknown cause. So the zero of these shifts is unsure by about that much, and those from the blank were mostly more negative than the measured ones.", "threshold_shift_of_all_cells_V": {"mean": -0.916, "standard_error": 0.079, "cells": 127, "mean_from_the_stack_with_no_layer": -0.652}, "r2SCAN": {"vacuum_step_hafnia_less_silica_eV": -0.169, "slab_gap_eV": 3.625, "highest_filled_state_shares": {"O": 0.95, "Si": 0.0, "Hf": 0.02, "Nd": 0.03, "Sr": 0.0}, "lowest_empty_state_shares": {"O": 0.64, "Si": 0.18, "Hf": 0.0, "Nd": 0.11, "Sr": 0.07}, "threshold_shift_V": -1.471, "largest_force_left_eV_per_angstrom": 0.085, "dopants": {"Nd": {"effective_coordination_number": 4.68, "oxygen_bond_angstrom": 2.36, "share_of_its_oxygens_on_Si": 0.67, "share_of_its_oxygens_on_Hf": 0.46}, "Sr": {"effective_coordination_number": 5.47, "oxygen_bond_angstrom": 2.575, "share_of_its_oxygens_on_Si": 0.5, "share_of_its_oxygens_on_Hf": 0.42}}, "Si_O_Si_bridges": 40, "oxygens_on_one_Si": 16, "O_O_bonds": 0}, "HSE06_on_that_structure": {"vacuum_step_hafnia_less_silica_eV": -0.262, "slab_gap_eV": 4.56}, "structure_from_the_learned_potentials": {"cell_angstrom": [10.5, 10.5, 29.0], "elements": "O O Si O Si O Si O O O O Si O Si O O Si O O O O O O Si O O O O Si O O O Si Si Si O O Si O O Si O Si O O Si Si O O Si O Si Si O Si Si O O O O O O O O O O O Si O O Si Si O O Hf Hf O O O Hf Hf O O O O Hf Hf O Hf O Hf Hf O O O O O O O Hf Hf O O O O O O O O O Hf Hf O O O Hf Hf O O Hf O Hf O O O O Hf O Hf Hf O Hf Hf O O O O O Hf O Hf O O O Nd O Nd O Sr O O O O O Sr O O Nd Nd Nd O O Nd", "tags": "0000110011101101010100000011000010000101101100111010111101000110010010101112212211121221222121112122111121111221121212222122211122211222121212211111111111111111111", "positions_angstrom": [[2.664, 7.051, 7.419], [5.564, 3.476, 7.89], [6.219, 0.589, 6.92], [2.446, 10.055, 8.83], [4.465, 3.92, 11.802], [6.83, 9.96, 12.892], [6.163, 3.412, 6.39], [1.375, 8.033, 5.386], [4.419, 9.363, 13.604], [6.683, 6.485, 9.979], [6.545, 7.549, 13.906], [8.824, 4.387, 7.208], [4.894, 5.553, 11.768], [8.27, 3.419, 15.96], [7.292, 1.156, 8.032], [0.363, 6.859, 12.209], [5.41, 6.345, 5.896], [4.049, 7.089, 9.778], [6.736, 7.254, 5.587], [9.787, 0.151, 9.255], [0.376, 8.959, 7.638], [8.032, 5.595, 7.888], [9.531, 3.603, 8.448], [0.558, 3.048, 8.47], [3.46, 4.846, 8.469], [6.916, 9.828, 6.186], [7.413, 2.269, 16.774], [8.291, 2.244, 10.155], [0.179, 8.973, 6.039], [4.008, 6.889, 5.202], [3.392, 2.081, 8.49], [5.607, 4.732, 5.572], [1.557, 2.758, 11.606], [7.649, 8.38, 6.378], [3.836, 6.4, 8.346], [9.908, 4.815, 6.067], [5.872, 1.86, 5.923], [3.401, 2.457, 16.119], [5.21, 6.528, 7.495], [0.736, 8.767, 10.33], [8.153, 10.15, 11.929], [7.77, 8.082, 7.988], [5.309, 6.774, 10.789], [9.227, 7.014, 9.972], [9.162, 8.438, 5.74], [3.307, 0.58, 7.868], [7.946, 6.807, 8.981], [8.913, 0.953, 12.492], [2.831, 3.788, 12.017], [0.934, 4.253, 5.962], [0.317, 3.255, 12.568], [4.21, 3.451, 8.754], [8.24, 0.852, 9.372], [8.078, 3.029, 14.363], [0.647, 9.743, 9.007], [5.781, 8.691, 13.097], [0.987, 2.714, 5.34], [4.73, 3.385, 10.288], [1.383, 4.032, 7.491], [1.86, 5.415, 5.328], [4.829, 0.07, 7.616], [1.1, 3.029, 9.996], [7.543, 10.288, 10.406], [2.594, 0.757, 6.413], [7.766, 3.491, 6.408], [7.337, 4.681, 16.413], [0.278, 0.039, 5.533], [2.464, 6.873, 5.799], [5.382, 8.174, 11.573], [0.528, 1.597, 7.722], [10.103, 7.783, 11.174], [1.073, 1.298, 6.192], [1.169, 0.052, 16.08], [4.735, 5.189, 18.091], [8.875, 5.032, 19.67], [2.389, 8.718, 23.377], [0.918, 8.722, 21.984], [3.289, 6.391, 14.622], [8.889, 8.73, 21.776], [2.391, 1.717, 23.376], [8.851, 8.869, 19.646], [10.156, 10.406, 20.113], [4.711, 7.007, 20.135], [1.243, 10.47, 23.798], [10.491, 1.73, 18.186], [2.39, 5.215, 23.374], [10.306, 3.468, 22.261], [2.347, 0.094, 19.441], [7.643, 5.22, 23.361], [3.688, 6.967, 23.747], [5.053, 6.969, 22.271], [3.592, 1.821, 19.588], [3.686, 10.468, 23.752], [10.071, 3.444, 20.247], [2.157, 6.897, 19.786], [4.797, 10.451, 20.162], [8.89, 1.719, 21.779], [7.718, 0.224, 19.429], [0.921, 5.217, 21.978], [5.05, 10.469, 22.274], [3.312, 5.162, 19.594], [7.242, 8.435, 18.509], [1.943, 1.222, 11.822], [2.221, 3.435, 19.576], [3.635, 8.723, 21.791], [5.858, 7.182, 16.404], [9.762, 7.001, 19.963], [4.802, 3.522, 20.088], [6.185, 10.083, 16.432], [6.165, 8.72, 21.978], [5.054, 3.468, 22.271], [1.069, 3.526, 17.625], [10.155, 5.054, 18.171], [6.167, 1.717, 21.984], [4.808, 3.341, 16.159], [10.308, 6.969, 22.26], [3.237, 8.685, 19.674], [8.94, 6.972, 23.729], [6.497, 10.467, 23.796], [7.642, 8.72, 23.363], [8.893, 5.221, 21.776], [5.785, 6.954, 18.354], [1.243, 3.469, 23.798], [8.938, 10.472, 23.739], [3.639, 1.716, 21.79], [3.825, 1.142, 15.301], [0.878, 10.324, 17.986], [2.016, 8.566, 17.913], [7.644, 1.718, 23.367], [10.305, 10.472, 22.264], [3.687, 3.464, 23.747], [6.007, 10.328, 18.438], [9.086, 1.752, 19.657], [6.167, 5.22, 21.977], [6.498, 3.472, 23.792], [1.245, 6.966, 23.792], [4.604, 8.779, 18.21], [8.938, 3.47, 23.732], [0.79, 6.847, 18.0], [3.639, 5.215, 21.791], [6.144, 3.616, 18.025], [0.921, 1.72, 21.982], [6.499, 6.971, 23.791], [7.15, 5.638, 18.958], [7.95, 8.53, 15.931], [2.058, 3.355, 15.674], [1.31, 5.608, 14.33], [2.122, 5.292, 17.775], [2.956, 9.632, 11.56], [8.652, 10.45, 15.162], [0.451, 6.809, 16.042], [9.911, 8.841, 17.933], [7.743, 3.214, 19.259], [5.264, 1.721, 18.317], [3.54, 9.08, 15.87], [5.436, 3.314, 12.916], [9.092, 8.822, 11.944], [6.173, 1.304, 14.865], [10.348, 1.258, 14.622], [8.529, 3.236, 12.031], [9.904, 3.372, 16.121], [2.768, 2.074, 17.608], [5.341, 5.545, 14.906]]}, "structure_after_r2SCAN": {"cell_angstrom": [10.5, 10.5, 29.0], "elements": "O O Si O Si O Si O O O O Si O Si O O Si O O O O O O Si O O O O Si O O O Si Si Si O O Si O O Si O Si O O Si Si O O Si O Si Si O Si Si O O O O O O O O O O O Si O O Si Si O O Hf Hf O O O Hf Hf O O O O Hf Hf O Hf O Hf Hf O O O O O O O Hf Hf O O O O O O O O O Hf Hf O O O Hf Hf O O Hf O Hf O O O O Hf O Hf Hf O Hf Hf O O O O O Hf O Hf O O O Nd O Nd O Sr O O O O O Sr O O Nd Nd Nd O O Nd", "tags": "0000110011101101010100000011000010000101101100111010111101000110010010101112212211121221222121112122111121111221121212222122211122211222121212211111111111111111111", "positions_angstrom": [[2.664, 7.051, 7.419], [5.564, 3.476, 7.89], [6.219, 0.589, 6.92], [2.446, 10.055, 8.83], [4.383, 3.99, 11.76], [6.882, 10.032, 12.796], [6.163, 3.412, 6.39], [1.375, 8.033, 5.386], [4.488, 9.505, 13.439], [6.672, 6.485, 9.952], [6.549, 7.567, 13.685], [8.824, 4.387, 7.208], [4.902, 5.605, 11.752], [7.962, 3.435, 15.585], [7.292, 1.156, 8.032], [0.325, 6.769, 12.11], [5.41, 6.345, 5.896], [4.024, 7.092, 9.766], [6.736, 7.254, 5.587], [9.814, 0.167, 9.25], [0.376, 8.959, 7.638], [8.032, 5.595, 7.888], [9.531, 3.603, 8.448], [0.558, 3.048, 8.47], [3.46, 4.846, 8.469], [6.916, 9.828, 6.186], [7.078, 2.319, 16.412], [8.209, 2.247, 10.078], [0.179, 8.973, 6.039], [4.008, 6.889, 5.202], [3.392, 2.081, 8.49], [5.607, 4.732, 5.572], [1.545, 2.836, 11.575], [7.649, 8.38, 6.378], [3.836, 6.4, 8.346], [9.908, 4.815, 6.067], [5.872, 1.86, 5.923], [3.113, 2.51, 15.715], [5.21, 6.528, 7.495], [0.745, 8.75, 10.314], [8.232, 10.156, 11.866], [7.77, 8.082, 7.988], [5.305, 6.822, 10.753], [9.233, 7.007, 9.924], [9.162, 8.438, 5.74], [3.307, 0.58, 7.868], [7.938, 6.809, 8.97], [9.061, 0.951, 12.325], [2.747, 3.949, 11.904], [0.934, 4.253, 5.962], [0.3, 3.35, 12.513], [4.21, 3.451, 8.754], [8.249, 0.843, 9.352], [7.808, 2.948, 14.013], [0.655, 9.741, 9.008], [5.819, 8.771, 12.942], [0.987, 2.714, 5.34], [4.713, 3.396, 10.287], [1.383, 4.032, 7.491], [1.86, 5.415, 5.328], [4.829, 0.07, 7.616], [1.083, 3.06, 9.978], [7.586, 10.242, 10.353], [2.594, 0.757, 6.413], [7.766, 3.491, 6.408], [7.058, 4.733, 15.957], [0.278, 0.039, 5.533], [2.464, 6.873, 5.799], [5.388, 8.271, 11.428], [0.528, 1.597, 7.722], [10.104, 7.764, 11.122], [1.073, 1.298, 6.192], [1.026, 0.008, 15.706], [4.39, 5.231, 17.657], [8.528, 5.023, 19.258], [2.016, 8.72, 22.95], [0.545, 8.723, 21.556], [3.106, 6.53, 14.326], [8.516, 8.732, 21.349], [2.018, 1.718, 22.949], [8.531, 8.878, 19.247], [9.833, 10.406, 19.687], [4.35, 7.005, 19.722], [0.87, 10.472, 23.37], [10.188, 1.7, 17.73], [2.017, 5.216, 22.947], [9.933, 3.47, 21.834], [2.023, 0.102, 18.994], [7.27, 5.222, 22.934], [3.315, 6.969, 23.319], [4.68, 6.971, 21.844], [3.26, 1.82, 19.161], [3.313, 10.47, 23.324], [9.745, 3.436, 19.81], [1.801, 6.887, 19.397], [4.442, 10.459, 19.753], [8.516, 1.721, 21.352], [7.413, 0.225, 19.004], [0.548, 5.219, 21.551], [4.677, 10.471, 21.846], [2.968, 5.185, 19.171], [6.922, 8.425, 18.144], [1.966, 1.322, 11.784], [1.881, 3.45, 19.174], [3.262, 8.725, 21.364], [5.554, 7.251, 16.039], [9.412, 6.998, 19.554], [4.471, 3.544, 19.643], [5.921, 10.103, 16.087], [5.792, 8.722, 21.55], [4.681, 3.47, 21.843], [0.759, 3.544, 17.267], [9.824, 5.055, 17.777], [5.794, 1.719, 21.557], [4.509, 3.403, 15.788], [9.935, 6.971, 21.832], [2.895, 8.676, 19.267], [8.567, 6.974, 23.302], [6.124, 10.469, 23.368], [7.269, 8.722, 22.935], [8.52, 5.223, 21.349], [5.459, 6.963, 17.962], [0.87, 3.471, 23.37], [8.565, 10.474, 23.312], [3.266, 1.718, 21.363], [3.551, 1.205, 14.896], [0.567, 10.284, 17.565], [1.688, 8.532, 17.532], [7.271, 1.72, 22.939], [9.932, 10.474, 21.836], [3.314, 3.466, 23.319], [5.687, 10.332, 18.057], [8.774, 1.754, 19.21], [5.794, 5.222, 21.549], [6.125, 3.474, 23.365], [0.872, 6.968, 23.365], [4.284, 8.782, 17.827], [8.564, 3.472, 23.305], [0.423, 6.848, 17.604], [3.266, 5.217, 21.363], [5.794, 3.636, 17.669], [0.548, 1.722, 21.554], [6.126, 6.973, 23.363], [6.798, 5.603, 18.536], [7.72, 8.58, 15.705], [1.749, 3.376, 15.273], [1.152, 5.618, 14.088], [1.79, 5.309, 17.352], [2.966, 9.746, 11.546], [8.533, 10.488, 15.027], [0.079, 6.823, 15.665], [9.576, 8.799, 17.514], [7.421, 3.211, 18.859], [4.948, 1.72, 17.925], [3.326, 8.993, 15.532], [5.218, 3.348, 12.935], [9.119, 8.794, 11.92], [5.864, 1.346, 14.575], [10.156, 1.33, 14.49], [8.619, 3.241, 11.92], [9.592, 3.388, 15.759], [2.486, 2.142, 17.204], [5.128, 5.586, 14.62]]}, "notes_on_the_results": {"known_limit": "Where our DFT code holds a lanthanide's 4f shell in the core, it uses pslibrary's PAW files with an added f projector. That projector was set by agreement with VASP, so a repeat in VASP isn't wholly independent. "}, "run_times": ["melt and quench of 2 cells with the learned potential PET-MAD, 64 runs (163 atoms): 2,033 to 6,012 s each on 4 vCPUs (AMD EPYC, Intel Xeon).", "r²SCAN relaxation in our DFT code, 127 runs (163 atoms): 137 to 803 s each on 16 vCPUs (AMD EPYC, Intel Xeon).", "HSE06 single point in our DFT code, 4 runs (163 atoms): 498 to 912 s each on 16 vCPUs (AMD EPYC, Intel Xeon)."]}